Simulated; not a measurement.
{"property": "adsorption energy", "adsorbate": "SiMe(OMe)3", "adsorbate_name": "trimethoxy(methyl)silane", "adsorbate_formula": "C4H12O3Si", "surface": "bare Cu(111)", "series": ["Adsorption of the methoxysilanes on bare Cu(111), changing the number of methoxy groups", "Adsorption of SiMe(OMe)3 on the metals, nitrides and oxides that meet in selective deposition, changing the surface"], "definition": "The energy of the slab with one adsorbate, less those of the relaxed clean slab and the free adsorbate, so that a negative one means binding. It has no zero-point, thermal or spin–orbit term.", "method": "Plane-wave PAW DFT, with a dipole correction and Gaussian smearing of 0.2 eV, extrapolated to none. r²SCAN+rVV10 relaxed the slabs at a cutoff of 570 eV with a shifted 2×2 mesh, and their energies are single points with a shifted 4×4 mesh. rev-vdW-DF2 and vdW-DF2 each relaxed the lowest structure and its references again, with no search of its own (so a looser form may be lower in it) and with the slab scaled to its own lattice, at 510 eV (570 for vdW-DF2). The free adsorbate is in a box, at Γ with 0.01 eV of smearing, relaxed from a conformer that the learned potential OrbMol chose. The DFT code's cutoffs are the middle of a smooth edge, and its single points have its search for lower electronic states. The slab's runs have no spin.", "slab": "The slab was cut from the bulk crystal, with 4 atomic layers. The lowest 2 are held at the bulk's places. Its cell has 64 Cu, and one adsorbate on one side, which is 1.14 per nm².", "search": "The learned potential PET-MAD with D3 and another learned potential proposed poses from 240 starts and 48 further moves. DFT took a few steps in 10 trials, and went on to relax 4. The search was for the whole molecule, and didn't look for its reactions, whose products may lie much lower. Starts were put in contact, so a barrier may lie between the gas and a structure here.", "known_errors": "Against 16 measured energies of NH₃ and small organic molecules on Cu, Ag, Au and Pt, r²SCAN+rVV10 failed our check. It missed them by 0.22 eV on average (31% of their mean), always binding too strongly, and changes between like cases by 0.22 eV (42%). The other methods' errors in the energies were 11% in rev-vdW-DF2, 34% in vdW-DF2 and 55% in RPBE (4 cases). None of those adsorbates had Si. Against the RPA on its own structures, on Cu, Ru, Mo and TiN, r²SCAN+rVV10 bound molecules more strongly by 0.42 eV on average (44%, in 38 cases), and atoms and radicals by 0.45 eV (12%, in 17). rev-vdW-DF2 did so by 21% and 13%. In 70 random cases, two searches that were at least as thorough as this one differed by over 0.05 eV in five (by up to 1.2 eV, or about 50%), and in a sixth only one of them found a minimum with the molecule whole. So a lower structure is missed in a few per cent or more. In 25 cases, 1.3 to 2 times the area moved the energy by 0.02 eV on average (1%), and 0.19 at most. On ten metallic faces two more held layers moved CO's and O's energies by 0.06 eV on average (2%), and by 0.13 at most.", "adsorption_energy_eV": {"r²SCAN+rVV10": -1.02, "rev-vdW-DF2": -0.73, "vdW-DF2": -0.57}, "agreement": "The 3 functionals agree on the sign. They span 0.45 eV, or 44% of r²SCAN+rVV10's value.", "log10_of_the_desorption_rate_per_s": {"about": "Only an estimate, which takes the binding energy for the barrier. Its prefactor of 1e16 per second is assumed, and could be off by two or three powers of ten. Each 0.1 eV of error in the energy is about another, and r²SCAN+rVV10 mostly binds too strongly, so the true rate is probably higher, and may lie outside the range. A reaction may come first.", "150 °C": {"r²SCAN+rVV10": 4, "range_over_the_functionals": [4, 9]}, "300 °C": {"r²SCAN+rVV10": 7, "range_over_the_functionals": [7, 11]}}, "in_r²SCAN+rVV10": {"geometry": {"about": "A bond here is a distance within 0.4 Å of the sum of two covalent radii, or 0.3 Å with H.", "binding": "2 of its O are each bonded to 1 Cu of the surface.", "bonds_to_the_surface": {"adsorbate O (which had bonds to 1 C and 1 Si) to surface Cu": {"ang": [2.25, 2.25], "bond_index_ICOBI": [0.08, 0.08]}}, "height_of_its_lowest_O_over_the_outermost_Cu_ang": 2.33, "its_most_changed_bonds_free_and_adsorbed_ang": {"Si–O": [[1.629, 1.651], [1.641, 1.65], [1.629, 1.63]], "C–O": [[1.418, 1.44], [1.418, 1.44], [1.421, 1.43]], "Si–C": [[1.846, 1.836]]}, "largest_move_in_the_slab_but_for_H_ang": {"Cu": 0.08}, "shortest_distance_to_its_periodic_images_ang": 3.7}, "parts_of_the_energy_eV": {"straining_the_slab": 0.06, "straining_the_adsorbate": 0.11, "between_its_periodic_images_without_the_slab": -0.01, "joining_the_two_in_those_shapes": -1.18}, "rVV10's_term_within_the_whole_eV": -0.61, "bader_charges_e": {"net_on_the_adsorbate's_atoms": -0.05, "at_its_closest_bonds_before_and_after": {"adsorbate O (which had bonds to 1 C and 1 Si)": [-1.42, -1.41], "surface Cu": [-0.03, 0.13]}}, "dipole_of_the_free_adsorbate_debye": 1.18, "work_function_clean_and_covered_eV": [4.93, 3.51], "d_band_centre_of_the_clean_site_from_the_fermi_level_eV": {"Cu": -2.6}, "other_relaxed_structures": [{"binding": "Its O is near enough to the surface's Cu for a long or partial bond.", "closest_bonds": ["adsorbate O (which had bonds to 1 C and 1 Si) to surface Cu, 2.46 Å"], "energy_from_the_same_zero_eV": -0.99}], "structure": {"about": "In Å, from the slab's nearest atom, with z along the outward normal.", "cell_ang": [[10.07, 0.0, 0.0], [-5.035, 8.721, 0.0], [0.0, 0.0, 27.0]], "adsorbate": ["Si 0.86 -0.96 3.23", "C 2.30 -0.05 3.90", "H 1.99 0.80 4.51", "H 2.93 -0.69 4.52", "H 2.91 0.33 3.08", "C 2.06 -3.28 2.86", "O 1.31 -2.22 2.25", "H 3.13 -3.13 2.67", "H 1.75 -4.22 2.39", "H 1.86 -3.33 3.93", "C -1.21 -2.30 4.19", "O -0.03 -1.54 4.46", "H -0.97 -3.21 3.64", "H -1.93 -1.72 3.60", "H -1.66 -2.56 5.15", "C -0.80 1.06 2.86", "O -0.08 -0.03 2.25", "H -1.79 1.12 2.41", "H -0.26 1.99 2.68", "H -0.90 0.89 3.94"], "nearest_atoms_of_the_slab": ["Cu 0.00 0.00 0.00", "Cu 1.27 -2.20 0.00", "Cu 2.53 -4.39 -0.12", "Cu -1.26 2.19 -0.12", "Cu -2.54 -0.02 -0.11", "Cu 3.81 -2.19 -0.10", "Cu -0.01 -4.39 -0.10", "Cu 1.27 2.19 -0.09", "Cu 2.55 0.00 -0.10", "Cu -3.78 2.17 -0.09", "Cu -1.28 -2.21 -0.10", "Cu 5.04 -4.37 -0.08", "Cu 3.78 2.17 -0.07", "Cu 5.04 -0.01 -0.07"]}}, "as_the_other_functionals_relaxed_it": {"rev-vdW-DF2": {"lattice_longer_by_percent": 1.3, "bond_from_its_O_to_Cu_ang": 2.36}, "vdW-DF2": {"lattice_longer_by_percent": 5.4, "binding": "No atom of it is within bonding distance of the surface, and it has no ordinary hydrogen bond.", "distance_from_its_O_to_Cu_ang": 2.7}}, "orbital_levels_from_the_vacuum_eV": {"about": "An empty level within 1.2 eV of the vacuum is left out.", "r²SCAN+rVV10": {"free_adsorbate": {"highest_filled": -6.82}}}, "runs_below": "They are those on the slab with its adsorbate, and any that ran out of memory. The references' had like inputs, and are left out with their warnings. The first steps were stopped after six on purpose, which the DFT code can call a failure.", "run_times": ["relaxations with a learned potential, and not DFT (84 atoms): 34 s on one shared H100.", "search for poses with the learned potential PET-MAD-S 1.6.0 and D3 (84 atoms): 1,117 s on 16 vCPUs (Intel Xeon).", "r²SCAN+rVV10 first steps from several poses in the DFT code, 3 runs (84 atoms): 490 to 1,133 s each on 8 vCPUs (AMD EPYC).", "r²SCAN+rVV10 relaxation, 4 runs (84 atoms): 74 to 682 s each on 8 vCPUs (AMD EPYC).", "r²SCAN+rVV10 single point, 2 runs (84 atoms): 359 to 795 s each on 16 vCPUs (AMD EPYC).", "rev-vdW-DF2 relaxation (84 atoms): 545 s on 8 vCPUs (AMD EPYC).", "rev-vdW-DF2 single point (84 atoms): 95 s on 16 vCPUs (AMD EPYC).", "vdW-DF2 relaxation (84 atoms): 816 s on 8 vCPUs (AMD EPYC).", "vdW-DF2 single point (84 atoms): 113 s on 16 vCPUs (AMD EPYC)."]}